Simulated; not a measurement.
{"formula": "KCeSeS", "space_group": "R3m", "property": "magnetic ground state among collinear orders", "method": {"name": "r²SCAN+rVV10", "program": "dft", "known_error": "On compounds of Ce, Yb and the actinides in our tests, it told rightly whether a magnet has a net moment or is an antiferromagnet in 29 of 41, and gave moments to 30 of 43 that have no magnetic order. Its competing phases and elements may have used any of our builds. Put on one zero, their energies agreed within 0.13 meV per atom in nine of ten, but about one magnetic run in fifty ended in another state."}, "notes": ["The moments are spins alone, and a site's is that within a sphere whose radius is about 0.4 of its atom's shortest bond.", "r²SCAN leaves the 4f electron of trivalent Ce at the Fermi level, which can make an insulator a metal. A partly filled 4f shell has several states in r²SCAN, and a calculation can end in one that is up to 0.1 eV per atom above the lowest.", "The moment on Ce is the spin alone, without the orbital moment, which opposes the spin and is usually larger."], "caution": "Some of these results are doubtful; see the notes after them.", "values": {"magnetic_order": "ferromagnetic", "kind_of_order_is_decided_in_this_method": false, "net_moment_μB_per_formula_unit": 1.0, "magnetisation_T": 0.097, "site_moments_μB": {"Ce": 1.0}}, "structure": {"cell": {"a": 4.253, "c": 22.896}, "sites": [["K", "3a", 0, 0, 0], ["Ce", "3a", 0, 0, 0.1649], ["Se", "3a", 0, 0, 0.572], ["S", "3a", 0, 0, 0.7657]], "relaxed_in": "r²SCAN+rVV10", "starting_structure": "a calculated one from the Alexandria database"}, "ground_state": {"method": "r²SCAN+rVV10", "program": "dft", "energy_above_hull_meV_per_atom": 45}, "notes_on_the_results": {"notes": ["The lowest orders that were compared lie within 1 meV per magnetic atom of each other, so in this method the crystal would order only below about 10 K, if at all, unless other pairs of spins couple more strongly.", "The magnetic order is undecided, since the lowest states are too close to rank with confidence. One of them has opposed spins and no net moment, and the values are for another.", "This is the lowest state found from nine collinear starts. With the full k-points, and relaxed only where that promised a gain, the best other state, in which the share of Ce–Ce pairs that are opposed is none at 4.25 Å and all at 8.02 Å, lies within 0.1 meV per Ce of it.", "Beside the open 4f shell of trivalent Ce, the gap in r²SCAN+rVV10 usually opens at the 4f levels, and one of this size was typically a third of HSE06's in our tests."]}}